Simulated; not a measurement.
{"material": "amorphous SiO₂/largely crystalline HfO₂ with an oxide layer of 50% Al and 50% Ca", "family": "dipole layers between amorphous silica and largely crystalline hafnia", "design": {"dopant": "Ca", "codopant": "Al", "share": 50}, "added_cations_1e14_per_cm2": {"Al": 3.63, "Ca": 3.63}, "method": "Learned potentials made this structure. NEP89 quenched the two films, and PET-MAD relaxed them, and then, with every mass set to 25 u, melted the middle of the stack at 5000 K, held it at 3200 K for 4.5 ps, cooled it to 1400 K in 9 ps and then to 100 K, and relaxed it. r²SCAN at 500 eV (PAW, Γ point, dipole correction) then relaxed it for up to 12 steps, towards 0.12 eV/Å. Atoms tagged 0 stayed where the potentials put them, and those tagged 2 moved as one body. The undoped stacks' and crystalline oxides' values were calculated beforehand in the DFT code, with the same PAW files. A threshold shift is the vacuum step of a blank, which is the same stack with a layer of HfO₂, less this stack's.", "check_against_measurements": "This method missed its check: for six elements, differences between mean shifts were 0.32 V off, where 0.25 was allowed and predicting no change gives 0.44. That supports a large change's direction, and not its size. The other quantities are unchecked. Measured with Al alone, in other stacks: +40 mV for each 10¹⁴/cm² (Suarez-Segovia et al., IEEE Electron Device Letters), and +0.12 V for 0.56 nm of its oxide (Zheng et al., IEEE Transactions on Electron Devices, 2022). No measured shift was compared for Ca.", "limits": "There is no silicon channel, gate metal or fixed charge, and the layer was put at the interface by hand. The potentials have no explicit long-range electrostatics. PET-MAD's energies favour large dipoles more than r²SCAN's do, so it probably exaggerates differences between layers. The slab's free faces can set its gap. The melt's height is fixed by an assumed volume for each oxide, which the added thickness mostly repeats.", "note": "This is one small glass. Its step scatters from glass to glass by 0.6 to 1.2 V, depending on the layer, so only the mean of many is a prediction. A state's shares are as the DFT code divides it among the atoms, and another division would give other shares.", "zero_of_the_shifts": "The blank only adds HfO₂ to HfO₂, which should shift nothing, yet its vacuum step lies 0.26 ± 0.05 V from that of the stack with no layer, for an unknown cause. So the zero of these shifts is unsure by about that much, and those from the blank were mostly more negative than the measured ones.", "threshold_shift_of_all_cells_V": {"mean": -0.407, "standard_error": 0.08, "cells": 128, "mean_from_the_stack_with_no_layer": -0.143}, "r2SCAN": {"vacuum_step_hafnia_less_silica_eV": -1.254, "slab_gap_eV": 4.523, "highest_filled_state_shares": {"Si": 0.0, "O": 0.95, "Hf": 0.04, "Al": 0.0, "Ca": 0.01}, "lowest_empty_state_shares": {"Si": 0.01, "O": 0.48, "Hf": 0.44, "Al": 0.01, "Ca": 0.05}, "threshold_shift_V": -0.678, "largest_force_left_eV_per_angstrom": 0.114, "dopants": {"Al": {"effective_coordination_number": 4.21, "oxygen_bond_angstrom": 1.79, "share_of_its_oxygens_on_Si": 0.53, "share_of_its_oxygens_on_Hf": 0.47}, "Ca": {"effective_coordination_number": 4.75, "oxygen_bond_angstrom": 2.385, "share_of_its_oxygens_on_Si": 0.56, "share_of_its_oxygens_on_Hf": 0.56}}, "Si_O_Si_bridges": 41, "oxygens_on_one_Si": 14, "O_O_bonds": 0}, "structure_from_the_learned_potentials": {"cell_angstrom": [10.5, 10.5, 29.0], "elements": "Si O O O O Si Si O O O Si O Si O O Si Si O Si Si O O O O O O O Si O O Si O O O O O O O Si O Si Si O O Si O Si O O O O Si O O O O Si O O O Si O O Si O O Si O O Si Si Si O Hf Hf O O O O O O O O Hf O Hf O O O O O Hf O Hf O Hf O O O O O Hf Hf O O Hf Hf O O O O O Hf Hf O O O O Hf Hf O O O O Hf Hf O O O O Hf Hf O O Hf Hf O Hf Hf O O O Hf O Al O O O Al O Al O O O O O Ca Al O Ca Ca Ca", "tags": "000001011011011100101010101100101100001101100101011011011110000110100100221222121111112221212121122121112212111222111122122112111222222112212211111111111111111111", "positions_angstrom": [[2.89, 8.423, 6.065], [7.888, 6.806, 6.413], [8.286, 2.009, 7.391], [9.665, 8.575, 5.917], [4.387, 8.602, 5.489], [8.656, 3.619, 14.267], [6.776, 9.222, 8.946], [4.208, 3.661, 9.92], [1.404, 6.788, 12.498], [8.072, 8.752, 8.082], [3.275, 2.12, 14.11], [10.444, 6.003, 10.559], [1.938, 3.24, 7.132], [6.982, 10.329, 10.104], [6.118, 8.064, 12.276], [8.978, 5.434, 10.2], [1.843, 8.073, 8.606], [3.144, 2.26, 6.652], [0.912, 7.892, 13.62], [1.388, 6.0, 6.607], [5.86, 2.034, 10.838], [4.971, 0.527, 5.9], [2.755, 0.9, 13.092], [1.742, 9.541, 5.708], [8.827, 3.885, 10.578], [8.966, 5.626, 8.601], [7.982, 6.437, 11.001], [6.439, 6.969, 11.094], [0.643, 9.047, 8.065], [0.4, 2.81, 6.828], [0.755, 1.324, 10.33], [2.182, 4.626, 6.369], [3.61, 9.145, 11.95], [1.736, 0.031, 10.655], [7.006, 9.18, 5.654], [5.868, 2.868, 6.344], [1.496, 6.551, 8.138], [10.315, 5.756, 6.309], [2.346, 10.13, 12.128], [6.226, 7.851, 9.73], [8.16, 8.385, 6.488], [6.638, 0.75, 11.438], [7.893, 1.322, 12.197], [10.125, 0.452, 6.437], [8.85, 5.644, 6.978], [10.208, 1.364, 11.514], [0.329, 9.528, 6.527], [1.952, 7.798, 10.192], [4.987, 1.571, 8.403], [9.103, 4.981, 15.008], [1.903, 7.501, 14.797], [9.874, 1.693, 7.409], [1.808, 2.52, 10.846], [5.703, 0.054, 12.583], [2.157, 7.042, 5.629], [4.586, 8.895, 14.366], [5.007, 9.096, 12.811], [2.362, 5.119, 10.908], [9.846, 7.679, 13.886], [5.635, 9.435, 7.819], [4.702, 1.822, 6.811], [6.578, 3.609, 8.705], [3.113, 8.473, 7.682], [1.408, 6.442, 10.926], [8.795, 2.342, 15.295], [1.97, 3.516, 8.717], [2.63, 3.714, 10.141], [10.328, 1.296, 8.894], [8.047, 4.34, 6.514], [5.435, 2.729, 9.472], [7.188, 3.207, 7.236], [5.518, 9.542, 6.206], [3.541, 2.283, 21.683], [0.04, 0.812, 23.076], [6.715, 5.72, 16.284], [7.036, 2.282, 21.687], [5.286, 4.77, 23.453], [5.292, 7.211, 23.504], [5.214, 1.068, 19.693], [5.292, 10.019, 23.449], [10.219, 3.417, 17.738], [5.298, 7.118, 16.234], [8.359, 7.118, 16.302], [3.542, 0.012, 19.461], [3.118, 7.877, 16.862], [8.481, 7.766, 18.207], [0.038, 4.81, 21.496], [0.035, 7.534, 21.69], [0.046, 10.061, 21.492], [6.895, 9.16, 17.795], [1.793, 10.016, 23.447], [1.772, 7.579, 18.214], [3.538, 4.811, 21.497], [3.502, 4.564, 19.228], [0.039, 2.285, 21.69], [4.944, 7.923, 18.072], [8.695, 9.036, 19.804], [3.539, 7.531, 21.693], [8.787, 4.77, 23.451], [6.625, 6.557, 18.365], [7.043, 7.529, 21.684], [10.474, 4.564, 19.32], [5.54, 4.842, 13.427], [1.791, 3.61, 19.845], [1.793, 1.958, 23.499], [3.542, 0.812, 23.074], [7.205, 4.856, 19.406], [8.785, 7.214, 23.511], [4.279, 1.651, 15.323], [3.766, 3.376, 17.591], [8.507, 0.996, 19.025], [3.545, 10.056, 21.492], [7.039, 6.064, 23.08], [8.787, 3.4, 21.978], [5.362, 4.028, 19.791], [2.062, 8.778, 19.766], [1.34, 5.698, 18.378], [8.706, 3.581, 19.9], [7.038, 0.814, 23.078], [8.788, 8.65, 21.975], [7.47, 4.155, 17.534], [1.786, 4.766, 23.452], [8.793, 10.023, 23.444], [3.767, 6.515, 18.935], [8.561, 2.266, 17.336], [1.788, 8.647, 21.975], [5.61, 4.2, 15.566], [6.483, 1.707, 17.01], [9.029, 6.092, 19.211], [5.287, 1.963, 23.506], [5.288, 3.402, 21.978], [5.292, 8.648, 21.977], [1.783, 7.208, 23.505], [7.039, 10.06, 21.495], [0.034, 6.062, 23.081], [6.805, 10.435, 19.436], [1.722, 0.785, 18.971], [1.79, 3.4, 21.976], [3.536, 6.062, 23.083], [7.28, 3.709, 13.423], [8.787, 1.962, 23.505], [7.04, 4.807, 21.496], [10.348, 10.408, 18.937], [3.928, 3.384, 13.303], [8.963, 2.624, 11.74], [4.011, 6.009, 14.132], [5.27, 8.884, 19.901], [4.257, 9.879, 17.727], [5.115, 2.789, 16.526], [9.817, 3.281, 13.158], [8.681, 6.648, 14.616], [1.138, 9.428, 13.026], [10.452, 8.554, 17.938], [6.961, 6.226, 14.285], [10.167, 0.813, 17.166], [5.596, 5.67, 11.579], [2.146, 4.884, 13.733], [3.737, 7.445, 15.168], [1.86, 2.62, 14.791], [1.608, 2.296, 17.209], [0.092, 1.285, 13.925], [5.629, 10.348, 15.952]]}, "structure_after_r2SCAN": {"cell_angstrom": [10.5, 10.5, 29.0], "elements": "Si O O O O Si Si O O O Si O Si O O Si Si O Si Si O O O O O O O Si O O Si O O O O O O O Si O Si Si O O Si O Si O O O O Si O O O O Si O O O Si O O Si O O Si O O Si Si Si O Hf Hf O O O O O O O O Hf O Hf O O O O O Hf O Hf O Hf O O O O O Hf Hf O O Hf Hf O O O O O Hf Hf O O O O Hf Hf O O O O Hf Hf O O O O Hf Hf O O Hf Hf O Hf Hf O O O Hf O Al O O O Al O Al O O O O O Ca Al O Ca Ca Ca", "tags": "000001011011011100101010101100101100001101100101011011011110000110100100221222121111112221212121122121112212111222111122122112111222222112212211111111111111111111", "positions_angstrom": [[2.89, 8.423, 6.065], [7.888, 6.806, 6.413], [8.286, 2.009, 7.391], [9.665, 8.575, 5.917], [4.387, 8.602, 5.489], [8.827, 3.851, 14.115], [6.776, 9.222, 8.946], [4.189, 3.67, 9.919], [1.383, 6.88, 12.486], [8.072, 8.752, 8.082], [3.356, 2.282, 14.044], [10.451, 6.026, 10.568], [1.938, 3.24, 7.132], [7.006, 10.348, 10.087], [6.173, 8.099, 12.256], [9.0, 5.433, 10.193], [1.843, 8.073, 8.606], [3.144, 2.26, 6.652], [0.975, 8.044, 13.58], [1.388, 6.0, 6.607], [5.821, 2.029, 10.828], [4.971, 0.527, 5.9], [2.935, 1.041, 13.018], [1.742, 9.541, 5.708], [8.883, 3.873, 10.525], [8.966, 5.626, 8.601], [7.997, 6.43, 10.993], [6.466, 6.993, 11.076], [0.643, 9.047, 8.065], [0.4, 2.81, 6.828], [0.785, 1.336, 10.314], [2.182, 4.626, 6.369], [3.739, 9.268, 11.829], [1.874, 0.126, 10.591], [7.006, 9.18, 5.654], [5.868, 2.868, 6.344], [1.496, 6.551, 8.138], [10.315, 5.756, 6.309], [2.494, 10.268, 12.072], [6.237, 7.858, 9.716], [8.16, 8.385, 6.488], [6.686, 0.798, 11.403], [7.914, 1.428, 12.148], [10.125, 0.452, 6.437], [8.85, 5.644, 6.978], [10.247, 1.264, 11.504], [0.329, 9.528, 6.527], [1.951, 7.835, 10.189], [4.987, 1.571, 8.403], [9.507, 5.235, 14.62], [1.934, 7.559, 14.761], [9.874, 1.693, 7.409], [1.732, 2.608, 10.867], [5.84, 0.098, 12.606], [2.157, 7.042, 5.629], [4.603, 9.054, 14.289], [5.085, 9.169, 12.752], [2.377, 5.181, 10.892], [9.9, 8.009, 13.857], [5.635, 9.435, 7.819], [4.702, 1.822, 6.811], [6.578, 3.609, 8.705], [3.113, 8.473, 7.682], [1.407, 6.485, 10.926], [8.889, 2.668, 15.258], [1.97, 3.516, 8.717], [2.611, 3.757, 10.148], [10.328, 1.296, 8.894], [8.047, 4.34, 6.514], [5.417, 2.742, 9.466], [7.188, 3.207, 7.236], [5.518, 9.542, 6.206], [3.6, 2.686, 21.533], [0.099, 1.216, 22.926], [6.728, 6.009, 16.206], [7.095, 2.686, 21.538], [5.344, 5.173, 23.303], [5.35, 7.614, 23.354], [5.276, 1.455, 19.585], [5.351, 10.423, 23.299], [10.299, 3.785, 17.606], [5.302, 7.363, 16.155], [8.472, 7.256, 16.222], [3.624, 0.394, 19.319], [3.172, 8.306, 16.722], [8.553, 8.102, 18.07], [0.096, 5.214, 21.346], [0.094, 7.937, 21.541], [0.104, 10.465, 21.342], [6.976, 9.475, 17.612], [1.852, 10.42, 23.297], [1.824, 7.947, 18.049], [3.597, 5.214, 21.347], [3.56, 4.942, 19.103], [0.097, 2.688, 21.54], [5.003, 8.288, 17.947], [8.757, 9.381, 19.659], [3.597, 7.935, 21.543], [8.845, 5.173, 23.301], [6.675, 6.916, 18.263], [7.102, 7.933, 21.534], [10.539, 4.947, 19.176], [5.586, 4.954, 13.405], [1.85, 4.008, 19.703], [1.851, 2.362, 23.349], [3.6, 1.216, 22.924], [7.275, 5.227, 19.28], [8.843, 7.618, 23.361], [4.384, 1.89, 15.266], [3.825, 3.678, 17.509], [8.613, 1.332, 18.939], [3.603, 10.46, 21.342], [7.098, 6.467, 22.93], [8.846, 3.803, 21.828], [5.418, 4.416, 19.653], [2.077, 9.159, 19.606], [1.371, 6.072, 18.19], [8.776, 3.942, 19.749], [7.096, 1.218, 22.928], [8.847, 9.053, 21.826], [7.547, 4.482, 17.424], [1.845, 5.17, 23.302], [8.851, 10.426, 23.294], [3.79, 6.896, 18.794], [8.654, 2.615, 17.278], [1.847, 9.051, 21.825], [5.665, 4.426, 15.525], [6.566, 1.964, 17.007], [9.08, 6.456, 19.109], [5.345, 2.366, 23.356], [5.346, 3.805, 21.828], [5.35, 9.051, 21.827], [1.841, 7.612, 23.355], [7.098, 10.463, 21.345], [0.093, 6.466, 22.931], [6.854, 10.822, 19.236], [1.797, 1.16, 18.872], [1.848, 3.804, 21.826], [3.594, 6.465, 22.933], [7.39, 3.929, 13.38], [8.845, 2.366, 23.355], [7.098, 5.211, 21.346], [10.437, 10.723, 18.836], [3.977, 3.563, 13.252], [9.076, 2.599, 11.658], [4.088, 6.19, 14.087], [5.335, 9.274, 19.748], [4.383, 10.264, 17.595], [5.182, 3.03, 16.498], [9.92, 3.275, 13.042], [8.816, 6.834, 14.529], [1.328, 9.554, 13.004], [10.5, 8.902, 17.775], [7.09, 6.38, 14.251], [10.263, 1.144, 17.06], [5.588, 5.724, 11.533], [2.162, 5.084, 13.817], [3.775, 7.639, 15.1], [1.933, 2.74, 14.725], [1.67, 2.632, 17.13], [0.143, 1.384, 14.007], [5.744, 10.621, 15.776]]}, "run_times": ["melt and quench of 2 cells with the learned potential PET-MAD, 64 runs (162 atoms): 1,917 to 4,628 s each on 4 vCPUs (AMD EPYC, Intel Xeon).", "r²SCAN relaxation, 128 runs (162 atoms): 103 to 1,247 s each on 16 vCPUs (AMD EPYC, Intel Xeon).", "HSE06 single point, 4 runs (162 atoms): 404 to 486 s each on 16 vCPUs (AMD EPYC)."]}